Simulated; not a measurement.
{"fragment": "Al(iPr-amd)Cl2", "formula": "AlC8H17N2Cl2", "abbreviations": {"iPr-amd": "N,N'-diisopropylacetamidinate, C8H17N2"}, "face": "η₂-CuAl(001)", "about": "Part of a network of reactions for the thermal atomic layer deposition of CuAl on itself. The slab was cut from the crystal at rev-vdW-DF2's lattice (a = 12.064, b = 4.085, c = 6.914 Å), and is 11.3 Å thick, with its lowest 70% of atoms held and Al and Cu outermost. That cell is monoclinic, with β = 124.9°. In rev-vdW-DF2 it had the lowest surface energy of 43 endings of 6 low-index faces that aren't polar, each in its smallest cell, at chemical potentials midway between those of the film's equilibria with its two neighbouring solids. In rev-vdW-DF2's tests of this slab with Cl, CO and an adatom, a finer k-mesh than the energies' moved an energy of adsorption by up to 0.02 eV (1.6%), a wider cell (where the site was the same) by 0.01 eV (1.1%), and more held layers by 0.05 eV (3.6%), where the percentages are of those energies' mean size. The film is taken to be this form of the crystal, though it may grow in another, or be amorphous.", "method": "Plane-wave PAW DFT. rev-vdW-DF2 made the structures and vibrations, from starts that learned potentials proposed, and r²SCAN+rVV10, optB88-vdW and RPBE are single points on those structures. optB88-vdW is close kin to rev-vdW-DF2, so their agreement shows little, and RPBE has no dispersion, so it binds large fragments too weakly. A star marks what is adsorbed. Each fragment is alone in its cell on a clean face, where a film that grows is crowded and rough. Energies are electronic, with no zero-point energy unless they say so. The slab is Al72Cu66, with its lowest 96 atoms held, in a cell of 1.48 nm² by 30 Å, with a dipole correction. Its k-mesh is 2×2 shifted for structures and 3×3 shifted for energies, which are extrapolated from a Gaussian smearing of 0.2 eV. Each energy had a search for lower electronic states. rev-vdW-DF2's also tested for a magnet, and the other methods have spin only where it found one. Free molecules and solids were relaxed in rev-vdW-DF2 too, in cells and meshes of their own, and each method has one cutoff for them and the slab. Atoms count as bonded within 1.22 times the sum of their covalent radii plus 0.1 Å, and hollows of different stacking aren't told apart. Wavenumbers are with the slab held still, so by the reduced mass the stretch of a bond to one of its atoms is too low, by up to about half where that atom is much the lighter.", "search": "The learned potential PET-MAD relaxed 112 starts, which were made by docking it at random sites. It then tried 96 changes to the lowest. Another learned potential relaxed 144 more starts. DFT relaxed 4 of the proposed structures.", "known_errors": ["Against 9 binding energies of H, O and small molecules on Ru, Rh and Ir, derived from measurements, the mean absolute error was 0.33 eV (29% of the mean size) in rev-vdW-DF2, 0.49 (43%) in r²SCAN+rVV10, 0.33 (29%) in optB88-vdW and 0.29 (25%) in RPBE. In rev-vdW-DF2, all of them were too strong. RPBE's error is mostly that of NH₃ and two alkanes, which it binds too weakly or not at all. In rev-vdW-DF2, 7 differences between them of over 0.2 eV (0.61 on average) were 25% off, and 100% had the right sign. So rev-vdW-DF2 missed our pass mark (0.2 eV and 25%, with differences under 50% off and 85% right in sign). Trends between faces are barely tested. No measured case had a halogen, a precursor or a large ligand, or was on Mo or a compound.", "In all 26 whole reactions that were checked against tabulated enthalpies (of metal halides, carbonyls and RuO₄), all four methods put the way from the gaseous precursor to the film too far uphill, by a mean 1.6 to 1.9 eV a molecule (47% to 57% of the mean size). Their spread doesn't show this error, and how it's shared among the steps is unknown.", "A random 75 early fragments were searched again, about three times as hard and from another seed. In rev-vdW-DF2 that found a state over 0.1 eV lower (3% of a mean formation energy) in 6 of them, by at most 0.8 eV. The larger ones among them had had about 50 to 65 starts on PET-MAD, where later ones have 112."], "first_starts_that_became_something_else_on_PET-MAD": {"Al(iPr-amd)Cl* + Cl*": 25}, "adsorption_energy_eV": {"reaction": "Al(iPr-amd)Cl2(g) → Al(iPr-amd)Cl2*", "rev-vdW-DF2": -1.69, "r²SCAN+rVV10": -1.83, "optB88-vdW": -1.84, "RPBE": 0.27, "range": "2.11 eV, 150% of their mean size (0.15 eV without RPBE)", "signs": "differ, but only by RPBE's"}, "formation_energy_eV": {"reaction": "Al(solid) + 8 CH4(g) + 2 NH3(g) + 2 HCl(g) → Al(iPr-amd)Cl2* + 11.5 H2(g)", "rev-vdW-DF2": 1.33, "r²SCAN+rVV10": 1.94, "optB88-vdW": 0.8, "RPBE": 5.22, "range": "4.42 eV, 190% of their mean size (1.14 eV without RPBE)", "signs": "agree"}, "desorption": {"about": "Whole, by detailed balance with an ideal gas, assuming that every collision sticks with no barrier, on 15 sites a nm². It may react sooner. The adsorbate's atoms vibrate harmonically on a rigid slab, with imaginary modes and those under 50 cm⁻¹ raised to that, which understates the entropy of what is loosely bound.", "°C": [200, 300, 400], "rev-vdW-DF2_zero_point_change_on_adsorbing_eV": -0.0, "free_energy_of_adsorption_at_10_Pa_eV": {"rev-vdW-DF2": [-0.16, 0.16, 0.47], "r²SCAN+rVV10": [-0.29, 0.02, 0.33], "optB88-vdW": [-0.3, 0.01, 0.32]}, "log10_rate_constant_per_s": {"rev-vdW-DF2": [2.0, 5.0, 7.1], "r²SCAN+rVV10": [0.6, 3.9, 6.1], "optB88-vdW": [0.5, 3.8, 6.0], "range": [1.5, 1.2, 1.1]}, "unbound_at_this_structure_or_too_weakly_bound_for_a_rate_in": ["RPBE"]}, "in_rev-vdW-DF2": {"bonded": "Al to 2 Al and 1 Cu; N to 1 Al; Cl to 1 Al (×2)", "bonds_to_the_slab_Å": {"Al1–Cu(s)": [2.33], "Al1–Al(s)": [3.01, 3.01], "N7–Al(s)": [2.08], "Cl29–Al(s)": [2.38], "Cl30–Al(s)": [2.55]}, "own_bonds_Å": {"Al1–C6": 2.48, "C2–C6": 1.5, "Al1–N7": 2.15, "C6–N7": 1.4, "N7–C8": 1.51, "C8–C10": 1.53, "C8–C14": 1.53, "Al1–N18": 1.97, "C6–N18": 1.31, "N18–C19": 1.47, "C19–C21": 1.53, "C19–C25": 1.53, "Al1–Cl29": 2.53, "Al1–Cl30": 2.28}, "bader_charge_e": -0.55, "bader_charges_e": {"Al1": 2.16, "C2": 0.01, "C6": 0.93, "N7": -1.42, "C8": 0.32, "C10": 0.02, "C14": 0.01, "N18": -1.34, "C19": 0.35, "C21": 0.01, "C25": 0.03, "Cl29": -0.86, "Cl30": -0.86}, "work_function_eV": {"clean": 4.1, "with_it": 3.22}, "d_band_centre_of_the_bonded_atoms_when_clean_eV": -3.42, "largest_move_of_a_slab_atom_Å": 0.31, "wavenumbers_cm-1": "48 49 59 62 69 83 103 106 120 128 133 139 154 156 165 173 211 215 218 225 244 260 279 284 309 359 375 390 424 444 474 508 534 610 656 760 820 864 896 903 907 918 931 965 1006 1038 1094 1108 1116 1142 1153 1159 1242 1275 1307 1337 1339 1342 1344 1349 1366 1367 1399 1421 1425 1429 1434 1438 1443 1447 1453 1457 1521 2883 2913 2927 2933 2940 2950 2954 2985 2995 3000 3009 3010 3016 3018 3041 3045 3063", "poses_and_their_eV_above_it_on_the_structures_mesh": [["Al to 2 Al and 1 Cu; N to 1 Al; Cl to 1 Al (×2)", 0.0], ["Al to 2 Al and 1 Cu; N to 1 Al; Cl to 1 Al (×2)", 0.06], ["C to 1 Al; N to 1 Al (×2)", 0.12], ["Al to 3 Al and 1 Cu; N to 1 Al; Cl to 1 Al (×2)", 0.18]], "structure_Å": "Al1 0.00 0.00 2.11; C2 0.93 -3.58 3.54; H3 2.02 -3.65 3.46; H4 0.50 -4.36 2.90; H5 0.64 -3.78 4.58; C6 0.44 -2.23 3.10; N7 -0.69 -2.03 2.31; C8 -1.99 -2.54 2.88; H9 -2.76 -2.12 2.20; C10 -2.25 -1.99 4.29; H11 -2.20 -0.89 4.32; H12 -1.52 -2.40 5.01; H13 -3.25 -2.30 4.62; C14 -2.14 -4.06 2.89; H15 -1.65 -4.52 3.75; H16 -3.21 -4.32 2.93; H17 -1.72 -4.51 1.97; N18 1.05 -1.10 3.36; C19 2.30 -1.01 4.13; H20 2.46 -1.99 4.62; C21 3.48 -0.73 3.20; H22 4.42 -0.68 3.78; H23 3.60 -1.53 2.45; H24 3.35 0.22 2.68; C25 2.15 0.03 5.23; H26 3.05 0.04 5.86; H27 2.02 1.04 4.81; H28 1.28 -0.19 5.87; Cl29 1.32 2.13 2.48; Cl30 -1.96 1.06 2.59; Cu(s) 0.32 0.02 -0.20; Al(s) -1.67 1.48 0.09; Al(s) -0.41 -2.35 0.27; Al(s) 1.06 2.38 0.13"}, "run_times": ["a search for a fragment's poses with the learned potential PET-MAD (168 atoms): 1,403 s on 16 vCPUs (AMD EPYC).", "relaxations with a learned potential, and not DFT (168 atoms): 51 s on one shared H100.", "rev-vdW-DF2 relaxation of a slab, 5 runs (138 to 168 atoms): 83 to 1,489 s each on 16 vCPUs (AMD EPYC, Intel Xeon).", "rev-vdW-DF2 single point on a slab, with a search for lower electronic states, 2 runs (138 atoms): 58 to 892 s each on 16 vCPUs (AMD EPYC, Intel Xeon).", "r²SCAN+rVV10 single point on a slab, with a search for lower electronic states, 2 runs (138 to 168 atoms): 311 to 459 s each on 16 vCPUs (AMD EPYC).", "optB88-vdW single point on a slab, with a search for lower electronic states, 2 runs (138 to 168 atoms): 169 to 238 s each on 16 vCPUs (Intel Xeon).", "RPBE single point on a slab, with a search for lower electronic states, 2 runs (138 to 168 atoms): 78 to 166 s each on 16 vCPUs (AMD EPYC, Intel Xeon).", "a run of the DFT code that needed more memory (168 atoms): 1,114 s on 16 vCPUs (AMD EPYC).", "rev-vdW-DF2 single point on a slab, with a search for lower electronic states (168 atoms): 311 s on 32 vCPUs (AMD EPYC).", "rev-vdW-DF2 force constants of an adsorbate by finite differences in the DFT code, 5 runs (168 atoms): 1,284 to 3,125 s each on 16 vCPUs (AMD EPYC, Intel Xeon)."]}